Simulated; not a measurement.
{"material": "amorphous SiO₂/largely crystalline HfO₂ with an oxide layer of 75% Ba and 25% Tb", "family": "dipole layers between amorphous silica and largely crystalline hafnia", "design": {"dopant": "Tb", "codopant": "Ba", "share": 75}, "added_cations_1e14_per_cm2": {"Ba": 5.44, "Tb": 1.81}, "method": "Learned potentials made this structure. NEP89 quenched the two films, and PET-MAD relaxed them, and then, with every mass set to 25 u, melted the middle of the stack at 5000 K, held it at 3200 K for 4.5 ps, cooled it to 1400 K in 9 ps and then to 100 K, and relaxed it. r²SCAN in our DFT code at 500 eV (PAW, Γ point, dipole correction) then relaxed it for up to 12 steps, towards 0.12 eV/Å. Atoms tagged 0 stayed where the potentials put them, and those tagged 2 moved as one body. The undoped stacks' and crystalline oxides' values were calculated beforehand in our DFT code, with the same PAW files. A threshold shift is the vacuum step of a blank, which is the same stack with a layer of HfO₂, less this stack's. The learned potential is poor for open 4f shells, so it melted Y in place of Tb, and only the DFT relaxation tells the two apart. There Tb is trivalent, with its 4f electrons held in the core, so their levels are left out of the gap.", "check_against_measurements": "This method missed its check: for six elements, differences between mean shifts were 0.32 V off, where 0.25 was allowed and predicting no change gives 0.44. That supports a large change's direction, and not its size. The other quantities are unchecked. No measured shift was compared for Ba. No measured shift was compared for Tb.", "limits": "There is no silicon channel, gate metal or fixed charge, and the layer was put at the interface by hand. The potentials have no explicit long-range electrostatics. PET-MAD's energies favour large dipoles more than r²SCAN's do, so it probably exaggerates differences between layers. The slab's free faces can set its gap. The melt's height is fixed by an assumed volume for each oxide, which the added thickness mostly repeats.", "note": "This is one small glass. Its step scatters from glass to glass by 0.6 to 1.2 V, depending on the layer, so only the mean of many is a prediction. A state's shares are as our DFT code divides it among the atoms, and another division would give other shares.", "caution": "Some of these results are doubtful; see the notes after them.", "zero_of_the_shifts": "The blank only adds HfO₂ to HfO₂, which should shift nothing, yet its vacuum step lies 0.26 ± 0.05 V from that of the stack with no layer, for an unknown cause. So the zero of these shifts is unsure by about that much, and those from the blank were mostly more negative than the measured ones.", "threshold_shift_of_all_cells_V": {"mean": -1.059, "standard_error": 0.084, "cells": 127, "mean_from_the_stack_with_no_layer": -0.798}, "r2SCAN": {"vacuum_step_hafnia_less_silica_eV": -0.789, "slab_gap_eV": 4.023, "highest_filled_state_shares": {"O": 0.94, "Si": 0.04, "Hf": 0.0, "Tb": 0.0, "Ba": 0.01}, "lowest_empty_state_shares": {"O": 0.48, "Si": 0.01, "Hf": 0.41, "Tb": 0.03, "Ba": 0.08}, "threshold_shift_V": -0.913, "largest_force_left_eV_per_angstrom": 0.107, "dopants": {"Ba": {"effective_coordination_number": 5.49, "oxygen_bond_angstrom": 2.724, "share_of_its_oxygens_on_Si": 0.35, "share_of_its_oxygens_on_Hf": 0.71}, "Tb": {"effective_coordination_number": 4.7, "oxygen_bond_angstrom": 2.266, "share_of_its_oxygens_on_Si": 0.09, "share_of_its_oxygens_on_Hf": 1.0}}, "Si_O_Si_bridges": 43, "oxygens_on_one_Si": 10, "O_O_bonds": 0}, "structure_from_the_learned_potentials": {"cell_angstrom": [10.5, 10.5, 29.0], "elements": "O O O O O Si Si Si Si O Si Si O O O O O O O O Si Si O O Si Si O O O O Si O O Si Si O O Si O O Si Si Si Si O Si O O O O O O Si Si O O O Si O O O O O Si O O O O O Si O O Hf O Hf Hf Hf Hf O O O O O O O O O O O Hf O O O O O O O O O O O O O O Hf Hf Hf O O O O O Hf Hf Hf O O O O O Hf Hf Hf Hf Hf Hf O Hf O Hf Hf O O O O O Hf Hf O O Hf O O O Tb O Ba Ba Ba O O O Ba O O Tb O Ba O O Ba", "tags": "01101001111001001110010101100011110000111111101110000111000000000011100122111121112121122122212112121221121221212121121212212222112211112122211211111111111111111", "positions_angstrom": [[1.5, 6.109, 8.34], [3.126, 10.442, 13.039], [6.386, 1.075, 10.157], [9.453, 1.032, 5.013], [9.757, 9.788, 11.544], [4.208, 8.184, 6.018], [9.647, 2.476, 5.808], [10.197, 7.32, 13.935], [0.37, 8.639, 11.175], [4.425, 9.912, 10.892], [7.816, 4.895, 9.18], [3.072, 6.487, 8.206], [7.533, 4.379, 7.709], [8.403, 1.565, 11.742], [8.498, 3.562, 5.394], [2.8, 2.696, 7.332], [2.251, 1.592, 9.602], [0.58, 1.618, 11.471], [3.445, 7.876, 12.518], [9.347, 2.106, 7.371], [7.524, 4.675, 6.123], [7.114, 2.253, 10.987], [7.769, 8.031, 7.452], [1.372, 4.019, 10.701], [6.704, 9.218, 7.481], [10.484, 6.649, 8.676], [6.598, 5.898, 9.492], [3.265, 4.152, 5.248], [8.193, 6.123, 5.738], [9.105, 8.671, 5.212], [1.856, 2.542, 10.876], [4.232, 1.697, 14.767], [9.337, 0.714, 9.49], [4.574, 3.532, 12.125], [9.963, 10.041, 5.524], [0.976, 9.902, 5.005], [5.645, 8.907, 6.296], [2.952, 1.328, 8.196], [3.272, 2.594, 11.802], [5.158, 9.803, 14.685], [5.264, 6.106, 10.453], [3.218, 9.289, 11.883], [9.732, 0.859, 11.054], [3.799, 0.141, 14.49], [9.309, 5.599, 9.201], [2.338, 2.895, 5.775], [6.052, 2.718, 12.143], [3.904, 6.658, 9.652], [4.773, 4.575, 10.864], [3.351, 7.867, 7.371], [0.69, 3.065, 5.643], [9.98, 10.101, 7.146], [4.397, 5.188, 5.886], [5.252, 0.0, 9.637], [5.981, 9.224, 8.947], [5.909, 6.869, 11.708], [5.934, 4.643, 5.683], [2.359, 10.478, 5.62], [3.961, 5.355, 7.454], [3.424, 9.337, 5.198], [2.252, 0.192, 7.252], [2.692, 1.472, 5.025], [4.458, 0.77, 8.46], [8.807, 7.499, 6.345], [10.143, 7.243, 7.208], [4.354, 6.725, 5.271], [0.041, 7.804, 9.823], [0.072, 5.767, 14.236], [7.701, 3.608, 10.243], [9.003, 0.622, 7.928], [7.481, 0.161, 7.498], [1.814, 9.323, 11.014], [3.908, 5.041, 23.566], [5.058, 3.29, 23.991], [7.422, 8.496, 19.669], [5.908, 9.162, 16.652], [2.329, 5.02, 19.769], [2.058, 8.566, 16.463], [10.308, 3.3, 23.995], [1.17, 10.362, 20.262], [4.457, 3.247, 16.894], [1.231, 3.299, 20.37], [2.616, 3.298, 23.942], [9.397, 4.039, 16.906], [5.379, 5.041, 22.177], [7.666, 9.871, 15.431], [1.256, 6.775, 20.356], [5.378, 8.543, 22.175], [10.305, 10.299, 23.99], [0.572, 5.133, 16.272], [7.863, 10.297, 23.941], [7.905, 8.547, 21.983], [5.379, 1.544, 22.172], [0.226, 8.458, 14.998], [2.613, 10.295, 23.938], [7.312, 2.074, 17.948], [8.59, 7.491, 13.956], [2.657, 1.55, 21.983], [1.961, 6.641, 16.026], [2.656, 8.548, 21.978], [5.657, 8.46, 18.634], [5.055, 10.294, 23.988], [5.053, 6.792, 23.99], [1.239, 5.024, 18.171], [2.898, 2.221, 16.305], [1.244, 10.3, 22.465], [2.586, 1.716, 19.836], [7.906, 5.046, 21.986], [10.304, 6.796, 23.991], [3.777, 3.485, 19.671], [7.861, 6.8, 23.941], [7.008, 7.288, 16.248], [6.497, 3.294, 22.465], [0.562, 8.58, 19.461], [1.247, 3.3, 22.467], [6.814, 10.352, 20.297], [6.731, 5.098, 18.216], [7.908, 1.549, 21.984], [6.568, 6.687, 20.395], [7.865, 3.297, 23.942], [5.985, 1.347, 19.252], [3.906, 8.543, 23.564], [9.156, 8.546, 23.569], [8.905, 8.503, 16.254], [6.493, 6.793, 22.466], [9.159, 5.046, 23.57], [2.612, 6.798, 23.934], [3.911, 1.543, 23.566], [2.323, 8.432, 18.476], [7.842, 5.365, 16.632], [6.494, 10.295, 22.465], [0.128, 8.548, 22.179], [5.405, 0.516, 17.363], [6.347, 3.176, 20.315], [4.058, 8.278, 16.426], [3.967, 6.189, 19.507], [9.16, 1.549, 23.57], [5.548, 4.964, 19.771], [0.129, 1.552, 22.179], [2.657, 5.043, 21.981], [1.242, 6.797, 22.462], [1.914, 1.671, 17.969], [6.925, 4.264, 15.287], [0.127, 5.048, 22.177], [3.945, 8.548, 19.851], [4.471, 4.427, 13.437], [9.708, 1.342, 17.893], [4.375, 5.734, 15.785], [9.341, 5.077, 19.75], [9.513, 6.573, 16.734], [0.114, 9.192, 17.507], [1.75, 3.612, 15.597], [2.215, 5.636, 12.411], [4.125, 0.45, 19.758], [7.945, 9.307, 17.896], [6.144, 2.209, 16.045], [9.266, 7.698, 19.619], [7.436, 5.216, 12.953], [0.298, 7.581, 12.408], [2.603, 0.013, 15.643], [6.845, 9.144, 12.893]]}, "structure_after_r2SCAN": {"cell_angstrom": [10.5, 10.5, 29.0], "elements": "O O O O O Si Si Si Si O Si Si O O O O O O O O Si Si O O Si Si O O O O Si O O Si Si O O Si O O Si Si Si Si O Si O O O O O O Si Si O O O Si O O O O O Si O O O O O Si O O Hf O Hf Hf Hf Hf O O O O O O O O O O O Hf O O O O O O O O O O O O O O Hf Hf Hf O O O O O Hf Hf Hf O O O O O Hf Hf Hf Hf Hf Hf O Hf O Hf Hf O O O O O Hf Hf O O Hf O O O Tb O Ba Ba Ba O O O Ba O O Tb O Ba O O Ba", "tags": "01101001111001001110010101100011110000111111101110000111000000000011100122111121112121122122212112121221121221212121121212212222112211112122211211111111111111111", "positions_angstrom": [[1.5, 6.109, 8.34], [2.916, 10.427, 12.911], [6.365, 1.022, 10.185], [9.453, 1.032, 5.013], [9.738, 9.798, 11.52], [4.208, 8.184, 6.018], [9.647, 2.476, 5.808], [10.006, 7.321, 13.797], [0.31, 8.631, 11.105], [4.373, 9.877, 10.858], [7.816, 4.867, 9.187], [3.072, 6.487, 8.206], [7.533, 4.379, 7.709], [8.369, 1.561, 11.749], [8.498, 3.562, 5.394], [2.8, 2.696, 7.332], [2.207, 1.574, 9.578], [0.544, 1.635, 11.463], [3.347, 7.856, 12.453], [9.347, 2.106, 7.371], [7.524, 4.675, 6.123], [7.076, 2.227, 10.99], [7.769, 8.031, 7.452], [1.347, 4.022, 10.661], [6.704, 9.218, 7.481], [10.47, 6.622, 8.665], [6.615, 5.881, 9.533], [3.265, 4.152, 5.248], [8.193, 6.123, 5.738], [9.105, 8.671, 5.212], [1.819, 2.539, 10.841], [3.962, 1.699, 14.642], [9.309, 0.73, 9.489], [4.517, 3.52, 12.086], [9.963, 10.041, 5.524], [0.976, 9.902, 5.005], [5.645, 8.907, 6.296], [2.952, 1.328, 8.196], [3.236, 2.569, 11.744], [4.927, 9.827, 14.578], [5.236, 6.075, 10.444], [3.119, 9.258, 11.795], [9.701, 0.866, 11.055], [3.551, 0.139, 14.375], [9.319, 5.546, 9.184], [2.338, 2.895, 5.775], [6.0, 2.701, 12.129], [3.905, 6.651, 9.634], [4.759, 4.537, 10.813], [3.351, 7.867, 7.371], [0.69, 3.065, 5.643], [9.98, 10.101, 7.146], [4.397, 5.188, 5.886], [5.228, -0.025, 9.632], [5.969, 9.208, 8.939], [5.825, 6.841, 11.714], [5.934, 4.643, 5.683], [2.359, 10.478, 5.62], [3.961, 5.355, 7.454], [3.424, 9.337, 5.198], [2.252, 0.192, 7.252], [2.692, 1.472, 5.025], [4.458, 0.77, 8.46], [8.807, 7.499, 6.345], [10.143, 7.243, 7.208], [4.354, 6.725, 5.271], [-0.078, 7.806, 9.769], [-0.193, 5.744, 14.083], [7.669, 3.562, 10.218], [9.003, 0.622, 7.928], [7.481, 0.161, 7.498], [1.764, 9.265, 10.861], [3.549, 4.986, 23.417], [4.699, 3.236, 23.842], [7.091, 8.441, 19.523], [5.648, 9.145, 16.508], [2.009, 4.965, 19.628], [1.8, 8.524, 16.315], [9.949, 3.245, 23.846], [0.846, 10.309, 20.111], [4.173, 3.201, 16.804], [0.865, 3.255, 20.213], [2.257, 3.243, 23.792], [9.121, 4.002, 16.737], [5.019, 4.987, 22.028], [7.454, 9.88, 15.306], [0.911, 6.71, 20.202], [5.018, 8.488, 22.025], [9.945, 10.244, 23.84], [0.304, 5.099, 16.12], [7.503, 10.243, 23.791], [7.545, 8.492, 21.834], [5.02, 1.49, 22.023], [0.005, 8.441, 14.881], [2.254, 10.24, 23.788], [7.018, 2.018, 17.834], [8.406, 7.518, 13.76], [2.298, 1.495, 21.833], [1.709, 6.601, 15.861], [2.296, 8.494, 21.828], [5.353, 8.381, 18.459], [4.696, 10.239, 23.838], [4.694, 6.737, 23.84], [0.956, 4.987, 18.003], [2.613, 2.205, 16.167], [0.884, 10.245, 22.315], [2.23, 1.661, 19.684], [7.547, 4.991, 21.836], [9.945, 6.741, 23.842], [3.418, 3.417, 19.547], [7.502, 6.745, 23.791], [6.744, 7.264, 16.063], [6.137, 3.239, 22.316], [0.242, 8.533, 19.299], [0.887, 3.245, 22.317], [6.438, 10.284, 20.152], [6.432, 5.066, 18.07], [7.549, 1.494, 21.835], [6.214, 6.643, 20.25], [7.506, 3.242, 23.793], [5.655, 1.305, 19.111], [3.546, 8.488, 23.414], [8.797, 8.492, 23.419], [8.648, 8.483, 16.124], [6.133, 6.739, 22.316], [8.8, 4.991, 23.42], [2.252, 6.744, 23.784], [3.552, 1.489, 23.416], [2.005, 8.35, 18.326], [7.572, 5.354, 16.51], [6.135, 10.24, 22.316], [-0.232, 8.494, 22.029], [5.122, 0.474, 17.226], [6.004, 3.134, 20.167], [3.783, 8.266, 16.269], [3.64, 6.122, 19.314], [8.8, 1.494, 23.42], [5.228, 4.92, 19.618], [-0.23, 1.498, 22.029], [2.298, 4.989, 21.831], [0.882, 6.743, 22.313], [1.595, 1.65, 17.802], [6.687, 4.247, 15.169], [-0.232, 4.993, 22.027], [3.637, 8.507, 19.703], [4.362, 4.415, 13.386], [9.414, 1.348, 17.57], [4.15, 5.725, 15.76], [9.035, 5.019, 19.604], [9.25, 6.542, 16.581], [-0.189, 9.166, 17.368], [1.484, 3.59, 15.414], [2.101, 5.595, 12.462], [3.781, 0.414, 19.573], [7.633, 9.246, 17.755], [5.879, 2.2, 15.907], [8.941, 7.648, 19.456], [7.384, 5.193, 12.894], [0.232, 7.573, 12.332], [2.342, -0.002, 15.505], [6.644, 9.14, 12.792]]}, "notes_on_the_results": {"known_limit": "Where our DFT code holds a lanthanide's 4f shell in the core, it uses pslibrary's PAW files with an added f projector. That projector was set by agreement with VASP, so a repeat in VASP isn't wholly independent. "}, "run_times": ["melt and quench of 2 cells with the learned potential PET-MAD, 64 runs (161 atoms): 2,252 to 5,806 s each on 4 vCPUs (AMD EPYC, Intel Xeon).", "r²SCAN relaxation in our DFT code, 127 runs (161 atoms): 147 to 1,047 s each on 16 vCPUs (AMD EPYC, Intel Xeon).", "HSE06 single point in our DFT code, 4 runs (161 atoms): 501 to 868 s each on 16 vCPUs (AMD EPYC, Intel Xeon)."]}